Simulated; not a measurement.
{"formula": "Ta6NbW", "space_group": "Cmmm", "property": "plasma frequency and Fermi velocity", "method": {"name": "r²SCAN", "program": "The DFT code and BoltzTraP2 26.3.1", "known_error": "In our tests on 28 metals, its plasma frequencies missed the measured ones by 13% in the median and were mostly too high, most of all in the magnets Fe and FeSn, at 1.7 and 2.6 times the measured."}, "notes": ["BoltzTraP2 interpolated the bands from 4421 irreducible k-points. The sums over the Fermi surface are at 300 K, without spin–orbit coupling. The plasma frequency is Drude's, unscreened. All electrons are taken to have one mean free path λ, which isn't calculated. Correlations that make electrons heavier are left out."], "values": {"plasma_frequency_eV": 7.22, "rms_fermi_velocity_1e5_m_per_s": 5.6, "resistivity_times_mean_free_path_1e-16_ohm_m2": 5.64, "lowest_plasma_frequency_eV": 6.69, "highest_plasma_frequency_eV": 8.13, "resistivity_times_mean_free_path_along_best_axis_1e-16_ohm_m2": 4.46, "resistivity_times_mean_free_path_along_worst_axis_1e-16_ohm_m2": 6.62}, "structure": {"cell": {"a": 6.578, "b": 9.286, "c": 4.642}, "sites": [["Ta", "4e", 0.25, 0.25, 0], ["Ta", "4h", 0.2551, 0, 0.5], ["Ta", "4j", 0, 0.2487, 0.5], ["Nb", "2a", 0, 0, 0], ["W", "2b", 0.5, 0, 0]], "relaxed_in": "r²SCAN", "starting_structure": "a calculated one from the Alexandria database"}, "ground_state": {"method": "r²SCAN", "program": "dft", "energy_above_hull_meV_per_atom": 20, "magnetic_order": "none"}, "notes_on_the_results": {"notes": ["The plasma frequency is 8.13 eV along a, 6.73 along c and 6.69 along b, with a root mean square of 7.22. On their own k-mesh, these sums have 1.12 states per eV and atom at the Fermi level.", "The resistivity times λ is 4.46 × 10⁻¹⁶ Ω m² along a, 6.38 along b and 6.62 along c, with a harmonic mean of 5.64."]}, "run_times": {"this_property": ["r²SCAN single point with band energies (8 atoms, 288 k-points, bands at 96 k-points): 22 s on 4 vCPUs (AMD EPYC).", "r²SCAN single point with band energies, 11 runs (8 atoms, 288 k-points): from 10 s (bands at 829 k-points) to 27 s (bands at 1,474 k-points) on 16 vCPUs (AMD EPYC), summing to 3.0 min.", "BoltzTraP2, band interpolation and Boltzmann transport, 4 runs (8 atoms, 10 bands): from 11 s (96 irreducible k-points) to 23 s (1,658 irreducible k-points) on 4 vCPUs (Intel Xeon), summing to 65 s.", "BoltzTraP2, band interpolation and Boltzmann transport (8 atoms, 10 bands, 4,421 irreducible k-points): 78 s on 32 vCPUs (AMD EPYC).", "Together these used 96 vCPU-minutes."]}}